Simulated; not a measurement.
{"formula": "Sc2Rh4GaSn", "space_group": "R-3m", "property": "magnetic moments under pressure", "method": {"name": "r²SCAN, from cells of slightly less and more volume with the shape and atoms relaxed, at 0 K", "program": "dft", "known_error": "In our tests of r²SCAN on three strongly magnetic metals, the net moment's fall with pressure was within 12% of the measured one in two of them, but three times too small in YFe₂, and in 29 crystals whose d ln m/d ln V was 1 or more, another meta-GGA found no magnetic order in half, and typically differed by a factor of two in the rest."}, "notes": ["The values leave out spin–orbit coupling."], "caution": "Some of these results are doubtful; see the notes after them.", "values": {"log_moment_slope_with_log_volume": 9.64, "hydrostatic_bulk_modulus_GPa": 174}, "structure": {"cell": {"a": 4.452, "c": 21.837}, "sites": [["Sc", "6c", 0, 0, 0.2523], ["Rh", "6c", 0, 0, 0.1226], ["Rh", "6c", 0, 0, 0.3732], ["Ga", "3a", 0, 0, 0], ["Sn", "3b", 0, 0, 0.5]], "relaxed_in": "r²SCAN", "starting_structure": "a calculated one from the Alexandria database"}, "ground_state": {"method": "r²SCAN", "program": "dft", "energy_above_hull_meV_per_atom": 26, "magnetic_order": "ferromagnetic", "kind_of_order_is_decided_in_this_method": false}, "notes_on_the_results": {"notes": ["With 2% less and more volume (steps of 0.02 in ln V), and the shape and atoms relaxed, in the same magnetic order, the pressure changes by +3.64 and −3.31 GPa, which is a bulk modulus of 174 GPa. Each 1% of volume changes a by 0.33% and c by 0.34%.", "The integral of the spin density's size, which is 0.07 μB per atom, changes by −22.06% when squeezed and by +16.49% when stretched, so d ln m/d ln V is 9.64. The net moment changes by −0.097 and +0.066 μB per formula unit.", "Its elastic constants didn't settle whether the structure is mechanically stable, and these results are for it with its symmetry kept.", "The remaining notes are on the crystal's structure and ground state.", "DFT often gives a metal weak moments that the real one lacks, so this one's may not be real."]}, "run_times": {"this_property": ["r²SCAN relaxation in a fixed cell, 5 runs (8 atoms, 864 k-points, spin-polarised): from 12 s (1 step) to 25 s (3 steps) on 16 vCPUs, summing to 88 s."]}}